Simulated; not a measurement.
{"formula": "As2Se3", "space_group": "Pnma", "property": "point defect", "of": {"defect": "Se on As's site", "site": ["As", "4c", 0.3696, 0.25, 0.9599]}, "method": {"name": "r²SCAN+rVV10 supercell at one k-point, searched from several starting structures in PBEsol, corrected for its size, and set against HSE06's band edges", "program": "VASP 6.6.1, with our DFT code for the band edges and the permittivity, and pydefect 0.10.1 for the correction", "known_error": "This sort of defect wasn't checked systematically, but donors' levels deeper than 0.1 eV were 0.4 eV from measured ones on average, and anion vacancies' 0.6 eV; formation energies were 0.5 eV off for Schottky and Frenkel pairs, nearly all in halides, and a like calculation of neutral oxygen vacancies was 0.8 eV off."}, "notes": ["Only the nearest neighbours are listed, so longer bonds may be left out."], "caution": "Some of these results are doubtful; see the notes after them.", "structure": {"cell": {"a": 11.735, "b": 3.711, "c": 11.447}, "sites": [["As", "4c", 0.0521, 0.25, 0.1738], ["As", "4c", 0.3696, 0.25, 0.9599], ["Se", "4c", 0.0564, 0.25, 0.6239], ["Se", "4c", 0.2081, 0.25, 0.313], ["Se", "4c", 0.3675, 0.25, 0.5557]], "relaxed_in": "r²SCAN+rVV10", "starting_structure": "a calculated one from the Open Quantum Materials Database"}, "values": {"host_band_gap_eV": 1.28, "stable_charges": [1, -1], "transition_levels": [{"charges": "+1/-1", "above_valence_band_eV": 0.71, "below_conduction_band_eV": 0.57}], "formation_energy_with_fermi_level_at_valence_band_top_eV": {"+1": 0.32, "0": 1.21, "-1": 1.74}, "formation_energy_with_fermi_level_in_mid_gap_eV": 0.96, "growth_for_these_energies": {"favours_the_defect": "most", "chemical_potentials_from_elements_at_0_K_eV": {"Se": -0.08, "As": -0.14}, "in_equilibrium_with": ["solid AsSe₂ from Alexandria"]}, "opposite_growth": {"chemical_potentials_from_elements_at_0_K_eV": {"Se": -0.08, "As": -0.14}, "in_equilibrium_with": ["solid As₄Se₄ from the Materials Project"], "adds_to_formation_energy_eV": 0.01}, "capture_of_a_carrier": {"charge_before": 0, "captures": "electron", "zero_phonon_line_eV": 0.74, "relaxation_energy_eV": 0.5, "mean_phonon_energy_meV": 18, "huang_rhys_factor": 28.2, "classical_barrier_to_nonradiative_capture_eV": 0.03, "emission_peak_if_radiative_eV": null, "emission_width_at_300_K_eV": null}}, "ground_state": {"method": "r²SCAN+rVV10", "program": "our DFT code", "energy_above_hull_meV_per_atom": 34, "magnetic_order": "none"}, "notes_on_the_results": {"notes": ["The perfect crystal gains by a distortion that a defect or a carrier set off in another calculation, so it is probably unstable at 0 K, and these numbers are for the undistorted form.", "Charges from +1 to −1 were calculated, in a supercell of 60 atoms whose images lie 11.1 Å apart. There, at one mean-value k-point, away from Γ, VASP relaxed ten defect structures with PBEsol, and then, with r²SCAN+rVV10, the best at each charge that the defect held. A relaxation stops, often at its first step in the second functional, once it is predicted to gain under 4 meV more in the first or 8 meV in the second, and that gain is counted. One that runs out of steps may have up to 50 meV left. The size correction (after Kumagai and Oba) uses a static permittivity of 10 to over 200 by axis. Of two sites it is on the one that is lowest at a charge of +1, by 0.10 eV in PBEsol. Its other charges were started only there, and on another site its levels may differ.", "Aligned by the mean electrostatic potential, HSE06's valence-band top lies 0.16 eV below r²SCAN+rVV10's, and its conduction-band bottom 0.23 eV above r²SCAN+rVV10's, whose gap is 0.89 eV with the supercell's settings. Unless it is said below, a deep level stays put while those edges move, so its depth changes by that edge's shift.", "The level (+1/−1) takes more than one electron at once (negative U), and there the charge 0 lies 0.18 eV higher.", "At a charge of +1, it has 5 Se at 2.37 to 2.81 Å, where As had 5 Se at 2.39 to 2.78 Å. At a charge of −1, it has 4 Se at 2.58 to 2.70 Å, where As had 5 Se at 2.39 to 2.78 Å (of which 1 Se is now 3.22 Å away), and lies 0.3 Å off the site.", "At a charge of 0 the defect can capture an electron from the conduction-band bottom, which frees 0.74 eV. The atoms then move, by 4.4 amu^½ Å in mass-weighted distance, and give 0.50 eV to phonons, so the emission peaks at 0.24 eV. Of that relaxation, 0.12 eV is the correction for the cell's size, mostly for the ions' polarisation beyond it. The motion and its forces are only those within the cell. By the forces that set off that motion, the phonons' mean energy is 18 meV, and so the Huang–Rhys factor is 28. That makes the band 0.22 eV wide at half its height in the cold, and 0.39 eV at 300 K. The two states' parabolas cross 0.03 eV up, which is the classical barrier to capture without light. Any error in HSE06's gap passes into these energies. This capture is at the level (0/−1), 0.53 eV above the valence-band top and 0.74 eV below the conduction-band bottom. That isn't among the levels above, since the state at a charge of 0 misses being stable by 0.18 eV where it comes nearest. In that state, with one unpaired electron and 67% of the atoms' spin on two Se, it has 5 Se at 2.59 to 2.90 Å, where As had 5 Se at 2.39 to 2.78 Å. Stiff modes rule the phonons' mean energy, so the Huang–Rhys factor is a lower bound. By these energies so much of what the capture frees goes to phonons that it would hardly give light, so its peak and width are only for information. In our tests in GaN, this method's emission peaks were 0.15 to 0.9 eV too low.", "The remaining notes are on the crystal's structure and ground state.", "The crystal lies 34 meV per atom above another structure of this formula, a measured one (COD 9011471) in space group P2_1/c, whose strongest bonds, judged by their lengths, form layers.", "At its size, the gap in r²SCAN+rVV10 is typically 20 to 40% too narrow, by our tests, and can be under half the real one."]}, "run_times": {"this_property": ["Our DFT code, r²SCAN single point, 2 runs (20 atoms): 15 s (16 k-points) and 38 s (90 k-points) on 4 vCPUs (AMD EPYC).", "Our DFT code, r²SCAN single point with band energies, 3 runs (20 atoms, 48 k-points): from 15 s (bands at 15 k-points) to 61 s (bands at 89 k-points) on 16 vCPUs, summing to 93 s.", "Our DFT code, r²SCAN single point with band energies (20 atoms, 48 k-points, bands at 4 k-points): 29 s on 4 vCPUs (AMD EPYC).", "Our DFT code, HSE06 single point with band energies (20 atoms, 32 k-points, bands at 4 k-points): 4.0 min on 32 vCPUs (AMD EPYC).", "Our DFT code, r²SCAN DFPT Γ-point phonons, permittivity and Born charges with their ground state (20 atoms, 48 k-points, 400-point k-mesh for the field's response in a reduced basis): 48 min on 16 vCPUs (AMD EPYC).", "Our DFT code, r²SCAN DFPT permittivity and Born charges with their ground state (20 atoms, 180 k-points, further k-points of its own for the field's response): 6.8 min on 16 vCPUs (AMD EPYC).", "Our DFT code, r²SCAN DFPT Γ-point phonons with their ground state (20 atoms, 180 k-points): 4.2 min on 16 vCPUs (AMD EPYC).", "pydefect, finite-size charge corrections, 11 runs: 2 to 3 s each on 4 vCPUs (Intel Xeon), summing to 27 s.", "Its runs, timed or not, include those on the perfect crystal, and any on an element, but not those behind its hull of competing phases."]}}